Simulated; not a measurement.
{"formula": "SrNb2V2O11", "space_group": "Cm", "property": "large polarons", "method": {"name": "r²SCAN, by Fröhlich's model and Feynman's solution of it, from the band masses, the Born charges and the vibrations at Γ", "program": "dft", "known_error": "In our tests on six simple semiconductors and halides, the electrons' coupling lay within 20% of the value that follows from measurements in five (listed by Devreese, arXiv:cond-mat/0004497) and was half of it in CuCl (whose measured phonon we took from memory), and holes, edges of d or f bands and compounds of Pb, Bi or Po weren't tested."}, "notes": ["Masses are in electron masses, at the polar phonons' energy from each band edge, and α is the Fröhlich coupling. The model leaves out short-range forces, which can trap a carrier whatever its α.", "Here k is in the reciprocal vectors of the cell that is given.", "The remaining notes are on the crystal's structure and ground state.", "In our tests on thirteen oxides of pentavalent V, the gap in r²SCAN was from 13% narrower than the measured one to 30% wider, and more often wider."], "caution": "Some of these results are doubtful; see the notes after them.", "structure": {"cell": {"a": 9.526, "b": 5.552, "c": 9.504, "beta": 109.22}, "sites": [["Sr", "2a", 0, 0, 0], ["Nb", "2a", 0.0863, 0, 0.3896], ["Nb", "2a", 0.8271, 0, 0.6116], ["V", "2a", 0.3659, 0, 0.185], ["V", "2a", 0.5735, 0, 0.8157], ["O", "2a", 0.2326, 0, 0.2714], ["O", "2a", 0.2718, 0, 1.0063], ["O", "2a", 0.5986, 0, -0.0057], ["O", "2a", 0.7466, 0, 0.7896], ["O", "2a", 0.9269, 0, 0.4687], ["O", "4b", 0.192, 0.2505, 0.5164], ["O", "4b", 0.4745, 0.2593, 0.2262], ["O", "4b", 0.4743, 0.2592, 0.7445]], "relaxed_in": "r²SCAN", "starting_structure": "a calculated one from the Open Quantum Materials Database"}, "values": {"electron_frohlich_coupling": null, "electron_polaron_binding_meV": null, "electron_polaron_mass_m_e": null, "hole_frohlich_coupling": null, "hole_polaron_binding_meV": null, "hole_polaron_mass_m_e": null, "mean_longitudinal_polar_phonon_meV": null}, "ground_state": {"method": "r²SCAN", "program": "dft", "energy_above_hull_meV_per_atom": 0, "magnetic_order": "none"}, "notes_on_the_results": {"notes": ["A vibration at Γ is imaginary, at 41i cm⁻¹, so the crystal would distort. That vibration's kinetic energy is 50% O and 42% Sr.", "ε∞ is 4.54. What follows is for the undistorted crystal, and leaves out any vibration that stays imaginary with the long wave's own field. By the others, 1/ε∞ − 1/ε₀, as a mean over directions, is 0.205. The longitudinal polar modes that screen most lie between 30 and 122 meV. One mean stands for them only roughly. Of all this, only ε∞ counts as a value.", "Electrons, at Γ: the conductivity mass is 1.1, and α uses ⟨√m⟩² = 1.3. Summed over the polar modes, α is 3.43, and with a mean phonon of 69 meV the length √(ħ/2mω) is 6.6 Å. The polaron is bound by 248 meV, and its mass is 2.7. With the band's anisotropy, the coupling is taken to add to the polaron's mass as α = 3.82 would in a round band. By direction and band, the masses run from about 0.66 to 3.5 or more, so one mass stands for them only roughly. None of these numbers for the electrons counts as a value, since the crystal would distort.", "Holes, at Γ: the conductivity mass is 2.8, and α uses ⟨√m⟩² = 3.7. Summed over the polar modes, α is 5.85, and with a mean phonon of 68 meV the length √(ħ/2mω) is 3.9 Å. The polaron is bound by 443 meV, and its mass is 42. With the band's anisotropy, the coupling is taken to add to the polaron's mass as α = 7.06 would in a round band. By direction and band, the masses run from about 1.8 to 26 or more, so one mass stands for them only roughly. The polaron's binding and mass are unsure, since so strongly coupled a carrier may well trap itself and hop, which a large polaron's model doesn't describe. Another valley at the zone-boundary point k = (1, 0, 0), 0.08 eV further from the gap, is left out. None of these numbers for the holes counts as a value, since the crystal would distort."]}, "run_times": {"this_property": ["r²SCAN DFPT Γ-point phonons, permittivity and Born charges with their ground state (16 atoms, 64 k-points, 64-point k-mesh for the density and further k-points of its own for the field's response): 40 s on 16 vCPUs (AMD EPYC).", "r²SCAN single point with band energies (16 atoms, 32 k-points, bands at 105 k-points): 14 s on 16 vCPUs (AMD EPYC).", "r²SCAN single point with band energies, 3 runs (16 atoms, 32 k-points, bands at 12 k-points): 15 to 18 s each on 4 vCPUs (AMD EPYC), summing to 49 s.", "Together these used 18 vCPU-minutes."]}}